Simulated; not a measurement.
{"formula": "Ca2MnTaO6", "space_group": "P-1", "property": "effective masses", "method": {"name": "r²SCAN+U without spin–orbit coupling or phonons, as the bare bands' conductivity masses, averaged over each edge's carriers at 300 K", "program": "The DFT code and BoltzTraP2 26.3.1"}, "notes": ["A carrier's mass is the harmonic mean over directions.", "The distance to the next band is the least at one k-point, among the states within 0.1 eV of the edge.", "The moments are held in their order, which a real crystal may have lost at 300 K. Another order, even of nearly the same energy, can halve or double a heavy mass.", "Values are capped at 50 mₑ. A heavier mass is only rough, and the interpolation's noise can make it far too light.", "These masses can depend strongly on the U, and with the same U two codes differed by a quarter in one of our tests. Real carriers in such a crystal may hop as small polarons, which are left out.", "The remaining notes are on the crystal's structure and ground state.", "In our tests on oxides, the gap in r²SCAN with a U missed measured ones by 0.5 eV on average, and was about as often too wide as too narrow.", "r²SCAN+U can choose the wrong magnetic order, or give one to a crystal that really has none."], "caution": "Some of these results are doubtful; see the notes after them.", "structure": {"cell": {"a": 5.494, "b": 5.646, "c": 7.575, "alpha": 89.64, "beta": 89.79, "gamma": 85.92}, "sites": [["Ca", "2i", -0.0003, 0.4499, 0.7515], ["Ca", "2i", 0.4838, 0.0511, 0.2501], ["Mn", "1a", 0, 0, 0], ["Mn", "1h", 0.5, 0.5, 0.5], ["Ta", "1b", 0, 0, 0.5], ["Ta", "1e", 0.5, 0.5, 0], ["O", "2i", 0.0893, 0.0281, 0.7539], ["O", "2i", 0.1833, 0.2791, 0.4501], ["O", "2i", 0.2172, 0.3146, 0.0436], ["O", "2i", 0.2955, 0.8009, 0.0449], ["O", "2i", 0.3033, 0.7937, 0.4541], ["O", "2i", 0.4137, 0.5292, 0.7455]], "relaxed_in": "r²SCAN+U (U = 1.7 eV on Mn)", "starting_structure": "a guess, made by putting other elements into another crystal's structure, and relaxing or resizing it with learned potentials"}, "values": {"electron_mass_mₑ": 1.3, "electron_masses_by_direction_mₑ": {"along c": 0.5, "along [1−10]": 2.6, "along [110]": "over 50"}, "electron_density_of_states_mass_mₑ": 4.0, "effective_density_of_conduction_states_at_300_K_per_cm3": 2e+20, "distance_to_the_next_conduction_band_of_its_spin_eV": 0.2, "hole_mass_mₑ": 6.4, "hole_masses_by_direction_mₑ": {"at 14° from a": 3.3, "at 2° from the normal to the ab plane": 8.3, "at 14° from the normal to the ac plane": 21}, "hole_density_of_states_mass_mₑ": 8.4, "effective_density_of_valence_states_at_300_K_per_cm3": 6.1e+20, "distance_to_the_next_valence_band_of_its_spin_eV": 0.01}, "ground_state": {"method": "r²SCAN+U", "program": "dft", "energy_above_hull_meV_per_atom": 0, "magnetic_order": "antiferromagnetic"}, "notes_on_the_results": {"notes": ["Electrons: 0.50 mₑ along c, 2.64 along [1−10] and 690 along [110], with a harmonic mean of 1.27. Their density-of-states mass, with all bands and valleys, is 3.96 mₑ. At the edge's own wavevector, the next band of its spin lies 0.25 eV higher. Among the states within 0.1 eV of the edge, that vertical distance falls to about 0.20 eV.", "The gap of these bands, 1.46 eV, is well under HSE06's, 2.93, but HSE06 can overstate the gaps of such compounds, so either may be the nearer.", "The magnetic cell is twice as large as the crystal's primitive cell. That folds the bands, so the next band can be the same one, brought from another wavevector.", "The remaining notes are on the crystal's structure and ground state.", "In rougher runs, whose k-points may differ, another magnetic order lies only 1.3 meV per Mn above the one that is given, and has a gap in r²SCAN+U that is about 0.4 eV narrower."], "on_the_method": {"known_error": "We have no test on magnets or on bands as narrow as its holes', whose masses depend strongly on the functional and the U, and whose real carriers often hop as small polarons."}}, "run_times": {"this_property": ["r²SCAN+U single point with band energies, 6 runs (40 atoms, 96 k-points, spin-polarised): from 80 s (bands at 1 k-point) to 10 min (bands at 320 k-points) on 16 vCPUs (AMD EPYC), summing to 35 min.", "BoltzTraP2, band interpolation and Boltzmann transport (40 atoms, 8 bands, 583 irreducible k-points): 4 s on 4 vCPUs (AMD EPYC).", "Together these used 9.3 vCPU-hours."]}}